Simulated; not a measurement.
{"formula": "K3GdF6", "space_group": "P2_1/c", "property": "effective masses", "method": {"name": "r²SCAN without spin–orbit coupling or phonons, as the bare bands' conductivity masses, averaged over each edge's carriers at 300 K", "program": "The DFT code and BoltzTraP2 26.3.1", "known_error": "We have no test on magnets or on bands as narrow as its electrons' and holes', whose masses depend strongly on the functional, and whose real carriers often hop as small polarons."}, "notes": ["A carrier's mass is the harmonic mean over directions.", "The distance to the next band is the least at one k-point, among the states within 0.1 eV of the edge.", "A density-of-states mass is that of one band with both spins which would hold as many carriers.", "Spin–orbit coupling on its heavy atoms can change the masses markedly.", "The moments are held in their order, which a real crystal may have lost at 300 K. Another order, even of nearly the same energy, can halve or double a heavy mass.", "Values are capped at 50 mₑ. A heavier mass is only rough, and the interpolation's noise can make it far too light.", "Coordinates of k are in the reciprocal axes of the conventional cell.", "The remaining notes are on the crystal's structure and ground state.", "The gap of a halide in r²SCAN is typically 25 to 35% too narrow, by our tests.", "r²SCAN can choose the wrong magnetic order, or give one to a crystal that really has none."], "caution": "Some of these results are doubtful; see the notes after them.", "structure": {"cell": {"a": 6.335, "b": 6.612, "c": 10.871, "beta": 124.03}, "sites": [["K", "2a", 0, 0, 0], ["K", "4e", 0.2208, 0.0566, 0.7422], ["Gd", "2d", 0.5, 0, 0.5], ["F", "4e", 0.1645, 0.1798, 0.4474], ["F", "4e", 0.2467, 0.7296, 0.4203], ["F", "4e", 0.3984, 0.0671, 0.2728]], "relaxed_in": "r²SCAN", "starting_structure": "a calculated one from the Materials Project"}, "values": {"electron_mass_mₑ": "over 50", "electron_masses_by_direction_mₑ": {"at 16° from a": "over 50", "at 16° from the normal to the ab plane": "over 50", "along b": "over 50"}, "electron_density_of_states_mass_mₑ": 31, "effective_density_of_conduction_states_at_300_K_per_cm3": 4.3e+21, "conduction_bottom_at": "zone-boundary point k = (0.5, 0, 0)", "distance_to_the_next_conduction_band_of_its_spin_eV": 0.0, "distance_to_the_conduction_bottom_of_the_other_spin_eV": 0.13, "hole_mass_mₑ": "over 50", "hole_masses_by_direction_mₑ": {"along b": 45, "at 12° from a": "over 50", "at 12° from the normal to the ab plane": "over 50"}, "hole_density_of_states_mass_mₑ": 21, "effective_density_of_valence_states_at_300_K_per_cm3": 2.4e+21, "valence_top_at": "Γ", "distance_to_the_next_valence_band_of_its_spin_eV": 0.0, "distance_to_the_valence_top_of_the_other_spin_eV": 0.84}, "ground_state": {"method": "r²SCAN", "program": "dft", "energy_above_hull_meV_per_atom": 33, "magnetic_order": "ferromagnetic", "kind_of_order_is_decided_in_this_method": false}, "notes_on_the_results": {"notes": ["Electrons, whose edge lies at the zone-boundary point k = (0.5, 0, 0): 1600 mₑ at 16° from a, 6000 at 16° from the normal to the ab plane and 7400 along b, with a harmonic mean of 3300. Their density-of-states mass, that of one band with both spins which would hold as many carriers as all their valleys do, is 30.7 mₑ. At the edge's own wavevector, the next band of its spin lies 0.01 eV higher. Among the states within 0.1 eV of the edge, that vertical distance falls to zero. The other spin's edge lies about 0.13 eV higher.", "Holes, whose edge lies at Γ: 44.9 mₑ along b, 54 at 12° from a and 77 at 12° from the normal to the ab plane, with a harmonic mean of 56. Their density-of-states mass, that of one band with both spins which would hold as many carriers as all their valleys do, is 20.7 mₑ. Two bands of one spin meet at the edge. The other spin's edge lies about 0.84 eV lower.", "HSE06 puts the conduction bottom at Γ, so the electrons' masses may differ from these.", "The conduction bottom is probably gadolinium's empty 4f level, as it chiefly was in 161 of the 162 similar crystals with such heavy electrons whose edges we analysed. The electrons' masses then depend strongly on where that level falls, and in one repeat a second code's was nearly three times as heavy.", "The remaining notes are on the crystal's structure and ground state.", "The magnetic order is undecided, since the lowest states are too close to rank with confidence."]}, "run_times": {"this_property": ["r²SCAN single point with band energies, 5 runs (20 atoms, 96 k-points, spin-polarised): from 26 s (bands at 46 k-points) to 65 s (bands at 320 k-points) on 16 vCPUs (AMD EPYC), summing to 3.8 min.", "BoltzTraP2, band interpolation and Boltzmann transport (20 atoms, 28 bands, 145 irreducible k-points): 8 s on 4 vCPUs (Intel Xeon).", "Together these used 62 vCPU-minutes."]}}